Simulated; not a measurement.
{"series": "Al0.75Sc0.25N with 2 X on cation sites and 2 Zr on cation sites, in a cell of 48 formula units, stress-free", "what_changes": "the element X", "about": "These values are gathered from the members' own records, and the series may have further members that aren't given here. A pair of members is compared in the methods that have both. The methods disagree on it if two put it in opposite orders, each by more than any stated margin, and it's otherwise too close to tell if one is within that margin. Signs are counted likewise. A percentage is null where the mean size is within the margin. Agreement between methods doesn't show that they're right.", "quantities": [{"quantity": "the rock salt phase's energy over the wurtzite phase's, in meV per formula unit", "methods_and_checks": ["DFT, from structures that the learned potential PET-MAD proposed. Each semilocal functional has its own relaxations, and any other method is a single point on those of r²SCAN+rVV10. Rock salt's cations are always quasi-random. The nearest checks against measurements follow, for r²SCAN+rVV10. The dopant's share past which rock salt is lower than wurtzite, against where it first appears in films: 33% off on 4 values (mark 25%). This missed our marks. It's 49% against 35 to 40% in AlScN, 37% against 58% in ZnMgO, and 19% against 30% in AlCrN."], "members": [{"member": "Mg", "r²SCAN+rVV10": 125.4, "r²SCAN": 170.3, "PBEsol": 47.8, "LDA": 26.5, "HSE06": 129.5}, {"member": "Ca", "r²SCAN+rVV10": 147.1, "r²SCAN": 192.4, "PBEsol": 68.9, "LDA": 47.6, "HSE06": 154.4}, {"member": "Zn", "r²SCAN+rVV10": 153.8, "r²SCAN": 199.4, "PBEsol": 76.5, "LDA": 57.1, "HSE06": 158.6}], "agreement": {"margin": 2.0, "all methods": {"on_each_member's_sign": {"agree": 3, "disagree": 0}, "on_each_pair's_order": {"agree": 3, "disagree": 0}}, "r²SCAN against r²SCAN+rVV10": {"on_each_member's_sign": {"agree": 3, "disagree": 0}, "on_each_pair's_order": {"agree": 3, "disagree": 0}, "mean_difference": 45.3, "mean_absolute_difference_as_percent_of_the_mean_size": 31.9, "mean_absolute_difference_in_changes_between_members_as_percent_of_their_mean_size": 2.5}, "PBEsol against r²SCAN+rVV10": {"on_each_member's_sign": {"agree": 3, "disagree": 0}, "on_each_pair's_order": {"agree": 3, "disagree": 0}, "mean_difference": -77.7, "mean_absolute_difference_as_percent_of_the_mean_size": 54.7, "mean_absolute_difference_in_changes_between_members_as_percent_of_their_mean_size": 3.2}, "LDA against r²SCAN+rVV10": {"on_each_member's_sign": {"agree": 3, "disagree": 0}, "on_each_pair's_order": {"agree": 3, "disagree": 0}, "mean_difference": -98.4, "mean_absolute_difference_as_percent_of_the_mean_size": 69.2, "mean_absolute_difference_in_changes_between_members_as_percent_of_their_mean_size": 9.9}, "HSE06 against r²SCAN+rVV10": {"on_each_member's_sign": {"agree": 3, "disagree": 0}, "on_each_pair's_order": {"agree": 3, "disagree": 0}, "mean_difference": 5.4, "mean_absolute_difference_as_percent_of_the_mean_size": 3.8, "mean_absolute_difference_in_changes_between_members_as_percent_of_their_mean_size": 11.3}}}, {"quantity": "the wurtzite phase's gap, in eV", "methods_and_checks": ["DFT, from structures that the learned potential PET-MAD proposed. Each semilocal functional has its own relaxations, and any other method is a single point on those of r²SCAN+rVV10. The gap counts a defect's level. The nearest checks against measurements follow. The HSE06 gap, against AlScN, AlBN, AlYN and ZnMgO films: 12% off on 13 values (mark 10%); the changes are 39% off; 7 of 8 go the right way. This missed our marks."], "members": [{"member": "Mg", "r²SCAN+rVV10": 3.35, "r²SCAN": 3.37, "PBEsol": 2.94, "LDA": 2.92, "HSE06": 4.17}, {"member": "Ca", "r²SCAN+rVV10": 3.25, "r²SCAN": 3.26, "PBEsol": 2.87, "LDA": 2.86, "HSE06": 4.11}, {"member": "Zn", "r²SCAN+rVV10": 3.08, "r²SCAN": 3.11, "PBEsol": 2.7, "LDA": 2.67, "HSE06": 3.92}], "agreement": {"margin": 0.03, "all methods": {"on_each_member's_sign": {"agree": 3, "disagree": 0}, "on_each_pair's_order": {"agree": 3, "disagree": 0}}, "r²SCAN against r²SCAN+rVV10": {"on_each_member's_sign": {"agree": 3, "disagree": 0}, "on_each_pair's_order": {"agree": 3, "disagree": 0}, "mean_difference": 0.02, "mean_absolute_difference_as_percent_of_the_mean_size": 0.6, "mean_absolute_difference_in_changes_between_members_as_percent_of_their_mean_size": 7.4}, "PBEsol against r²SCAN+rVV10": {"on_each_member's_sign": {"agree": 3, "disagree": 0}, "on_each_pair's_order": {"agree": 3, "disagree": 0}, "mean_difference": -0.39, "mean_absolute_difference_as_percent_of_the_mean_size": 12.1, "mean_absolute_difference_in_changes_between_members_as_percent_of_their_mean_size": 11.1}, "LDA against r²SCAN+rVV10": {"on_each_member's_sign": {"agree": 3, "disagree": 0}, "on_each_pair's_order": {"agree": 3, "disagree": 0}, "mean_difference": -0.41, "mean_absolute_difference_as_percent_of_the_mean_size": 12.7, "mean_absolute_difference_in_changes_between_members_as_percent_of_their_mean_size": 14.8}, "HSE06 against r²SCAN+rVV10": {"on_each_member's_sign": {"agree": 3, "disagree": 0}, "on_each_pair's_order": {"agree": 3, "disagree": 0}, "mean_difference": 0.84, "mean_absolute_difference_as_percent_of_the_mean_size": 26.0, "mean_absolute_difference_in_changes_between_members_as_percent_of_their_mean_size": 14.8}}}, {"quantity": "the barrier to uniform reversal by the layered hexagonal structure, in meV per formula unit", "methods_and_checks": ["DFT, from structures that the learned potential PET-MAD proposed. Each semilocal functional has its own relaxations, and any other method is a single point on those of r²SCAN+rVV10. A barrier is its top over the starting state, so it leaves out the larger climb from any lower structure on the way. Barriers have no measured values. The nearest checks against measurements follow, for r²SCAN+rVV10. The steepest slope of a uniform reversal's energy against its polarisation, in stress-free cells, against alloy films' coercive fields: 4.0 times as large on 9 values (mark 50%). This missed our marks. In clamped AlScN it's 6 times. Films switch by nuclei and moving walls. That slope's relative changes, against those of coercive fields: the changes are 39% off; 12 of 14 go the right way. This met our marks."], "members": [{"member": "Mg", "r²SCAN+rVV10": 89.3, "r²SCAN": 98.2, "PBEsol": 60.2, "LDA": 54.6, "HSE06": 86.4}, {"member": "Ca", "r²SCAN+rVV10": 102.4, "r²SCAN": 111.7, "PBEsol": 71.1, "LDA": 65.1, "HSE06": 100.0}, {"member": "Zn", "r²SCAN+rVV10": 101.1, "r²SCAN": 110.3, "PBEsol": 70.1, "LDA": 64.9, "HSE06": 97.9}], "agreement": {"margin": 2.0, "all methods": {"on_each_member's_sign": {"agree": 3, "disagree": 0}, "on_each_pair's_order": {"agree": 2, "disagree": 0, "too_close_to_tell": 1}}, "r²SCAN against r²SCAN+rVV10": {"on_each_member's_sign": {"agree": 3, "disagree": 0}, "on_each_pair's_order": {"agree": 2, "disagree": 0, "too_close_to_tell": 1}, "mean_difference": 9.13, "mean_absolute_difference_as_percent_of_the_mean_size": 9.4, "mean_absolute_difference_in_changes_between_members_as_percent_of_their_mean_size": 3.1}, "PBEsol against r²SCAN+rVV10": {"on_each_member's_sign": {"agree": 3, "disagree": 0}, "on_each_pair's_order": {"agree": 2, "disagree": 0, "too_close_to_tell": 1}, "mean_difference": -30.5, "mean_absolute_difference_as_percent_of_the_mean_size": 31.2, "mean_absolute_difference_in_changes_between_members_as_percent_of_their_mean_size": 16.8}, "LDA against r²SCAN+rVV10": {"on_each_member's_sign": {"agree": 3, "disagree": 0}, "on_each_pair's_order": {"agree": 2, "disagree": 0, "too_close_to_tell": 1}, "mean_difference": -36.1, "mean_absolute_difference_as_percent_of_the_mean_size": 37.0, "mean_absolute_difference_in_changes_between_members_as_percent_of_their_mean_size": 19.8}, "HSE06 against r²SCAN+rVV10": {"on_each_member's_sign": {"agree": 3, "disagree": 0}, "on_each_pair's_order": {"agree": 2, "disagree": 0, "too_close_to_tell": 1}, "mean_difference": -2.83, "mean_absolute_difference_as_percent_of_the_mean_size": 2.9, "mean_absolute_difference_in_changes_between_members_as_percent_of_their_mean_size": 6.1}}}, {"quantity": "the barrier on the lowest free path found, in meV per formula unit", "methods_and_checks": ["DFT, from structures that the learned potential PET-MAD proposed. Each semilocal functional has its own relaxations, and any other method is a single point on those of r²SCAN+rVV10. A barrier is its top over the starting state, so it leaves out the larger climb from any lower structure on the way. On a free path the rows of atoms needn't reverse in step, so its barrier depends on the cell's size. The main method is r²SCAN+rVV10. The other methods have only the saddle that is highest in the main one. Barriers have no measured values. The nearest checks against measurements follow, for r²SCAN+rVV10. The steepest slope of a uniform reversal's energy against its polarisation, in stress-free cells, against alloy films' coercive fields: 4.0 times as large on 9 values (mark 50%). This missed our marks. In clamped AlScN it's 6 times. Films switch by nuclei and moving walls. That slope's relative changes, against those of coercive fields: the changes are 39% off; 12 of 14 go the right way. This met our marks."], "members": [{"member": "Mg", "note": "Its own record lists a doubt. In LDA no saddle was found near the free path's top, so it has no value there.", "r²SCAN+rVV10": 67.6, "r²SCAN": 65.4, "PBEsol": 61.7, "HSE06": 63.8}, {"member": "Ca", "r²SCAN+rVV10": 63.8, "r²SCAN": 62.8, "PBEsol": 57.7, "LDA": 57.4, "HSE06": 61.1}, {"member": "Zn", "r²SCAN+rVV10": 68.6, "r²SCAN": 65.9, "PBEsol": 63.7, "LDA": 65.5, "HSE06": 64.2}], "agreement": {"margin": 2.0, "all methods": {"on_each_member's_sign": {"agree": 3, "disagree": 0}, "on_each_pair's_order": {"agree": 2, "disagree": 0, "too_close_to_tell": 1}}, "r²SCAN against r²SCAN+rVV10": {"on_each_member's_sign": {"agree": 3, "disagree": 0}, "on_each_pair's_order": {"agree": 2, "disagree": 0, "too_close_to_tell": 1}, "mean_difference": -1.97, "mean_absolute_difference_as_percent_of_the_mean_size": 2.9, "mean_absolute_difference_in_changes_between_members_as_percent_of_their_mean_size": 35.4}, "PBEsol against r²SCAN+rVV10": {"on_each_member's_sign": {"agree": 3, "disagree": 0}, "on_each_pair's_order": {"agree": 2, "disagree": 0, "too_close_to_tell": 1}, "mean_difference": -5.63, "mean_absolute_difference_as_percent_of_the_mean_size": 8.4, "mean_absolute_difference_in_changes_between_members_as_percent_of_their_mean_size": 25.0}, "HSE06 against r²SCAN+rVV10": {"on_each_member's_sign": {"agree": 3, "disagree": 0}, "on_each_pair's_order": {"agree": 2, "disagree": 0, "too_close_to_tell": 1}, "mean_difference": -3.63, "mean_absolute_difference_as_percent_of_the_mean_size": 5.4, "mean_absolute_difference_in_changes_between_members_as_percent_of_their_mean_size": 35.4}, "LDA against r²SCAN+rVV10": {"on_each_member's_sign": {"agree": 2, "disagree": 0}, "on_each_pair's_order": {"agree": 1, "disagree": 0}, "mean_difference": -4.75, "mean_absolute_difference_as_percent_of_the_mean_size": 7.2, "mean_absolute_difference_in_changes_between_members_as_percent_of_their_mean_size": 68.8}}}, {"quantity": "the polarisation that reverses by the layered hexagonal structure, in μC/cm²", "methods_and_checks": ["DFT, from structures that the learned potential PET-MAD proposed. Each semilocal functional has its own relaxations, and any other method is a single point on those of r²SCAN+rVV10. The nearest checks against measurements follow, for r²SCAN+rVV10. The polarisation, against the remanent one of AlScN, AlBN, AlYN, AlGdN, GaScN and ZnMgO films: 7% off on 15 values (mark 10%); the changes are 37% off; 6 of 6 go the right way. This met our marks."], "members": [{"member": "Mg", "r²SCAN+rVV10": 111.3, "r²SCAN": 112.0, "PBEsol": 109.4, "LDA": 109.8}, {"member": "Ca", "r²SCAN+rVV10": 109.5, "r²SCAN": 110.2, "PBEsol": 107.7, "LDA": 108.0}, {"member": "Zn", "r²SCAN+rVV10": 112.8, "r²SCAN": 113.4, "PBEsol": 111.2, "LDA": 111.8}], "agreement": {"margin": 0.3, "all methods": {"on_each_member's_sign": {"agree": 3, "disagree": 0}, "on_each_pair's_order": {"agree": 3, "disagree": 0}}, "r²SCAN against r²SCAN+rVV10": {"on_each_member's_sign": {"agree": 3, "disagree": 0}, "on_each_pair's_order": {"agree": 3, "disagree": 0}, "mean_difference": 0.667, "mean_absolute_difference_as_percent_of_the_mean_size": 0.6, "mean_absolute_difference_in_changes_between_members_as_percent_of_their_mean_size": 3.0}, "PBEsol against r²SCAN+rVV10": {"on_each_member's_sign": {"agree": 3, "disagree": 0}, "on_each_pair's_order": {"agree": 3, "disagree": 0}, "mean_difference": -1.77, "mean_absolute_difference_as_percent_of_the_mean_size": 1.6, "mean_absolute_difference_in_changes_between_members_as_percent_of_their_mean_size": 9.1}, "LDA against r²SCAN+rVV10": {"on_each_member's_sign": {"agree": 3, "disagree": 0}, "on_each_pair's_order": {"agree": 3, "disagree": 0}, "mean_difference": -1.33, "mean_absolute_difference_as_percent_of_the_mean_size": 1.2, "mean_absolute_difference_in_changes_between_members_as_percent_of_their_mean_size": 15.2}}}]}